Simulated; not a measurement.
{"formula": "Rb2IrCl4F2", "space_group": "C2/m", "property": "Mössbauer parameters", "of": {"nucleus": "193Ir"}, "method": {"name": "r²SCAN+rVV10", "program": "dft", "known_error": "These runs use the DFT code's usual PAW data, as the ground state did."}, "notes": ["The hyperfine field rests on the calculated magnetic order, leaves out its orbital and dipolar parts, which can be as large, and isn't given as a value. It has hardly been tested at this nucleus, and may be several times off.", "Spin–orbit coupling is left out, which can move the gradients at and beside Ir. In our tests it moved some heavy elements' by next to nothing, and Bi's in Bi₂Se₃ by over half.", "The gradients are those of the magnetic state, whose order, uneven filling of the orbitals or slight distortion can give a site a gradient or an asymmetry that the structure's symmetry forbids.", "The gradient at Ir depends on how its open d shell is filled, which spin–orbit coupling, left out here, can change. In our tests on four salts of Fe with nearly degenerate d orbitals, the splittings were mostly 1.6 to 3 times too large.", "The remaining notes are on the crystal's structure and ground state.", "Without a U, the gap in r²SCAN+rVV10 of a compound with moments on an open d shell can be several times too narrow.", "The magnetic orders were compared without spin–orbit coupling, which is strong on Ir, and can change which is lowest.", "r²SCAN+rVV10 can choose the wrong magnetic order, or give one to a crystal that really has none."], "caution": "The crystal's structure or ground state is in some doubt; see the notes after the results.", "structure": {"cell": {"a": 11.464, "b": 6.818, "c": 6.922, "beta": 126.6}, "sites": [["Rb", "4i", 0.2494, 0, 0.7071], ["Ir", "2a", 0, 0, 0], ["Cl", "8j", 0.0278, 0.2406, 0.7915], ["F", "4i", 0.2075, 0, 0.2549]], "relaxed_in": "r²SCAN+rVV10", "starting_structure": "a calculated one from the Alexandria database"}, "values": {"sites": {"Ir": {"isomer_shift_mm_per_s": -1.08, "quadrupole_splitting_mm_per_s": -6.27, "Vzz_1e21_V_per_m2": -40.5, "asymmetry": 0.15, "Vzz_axis": "along b", "contact_hyperfine_field_T": null}}}, "ground_state": {"method": "r²SCAN+rVV10", "program": "dft", "energy_above_hull_meV_per_atom": 28, "magnetic_order": "ferromagnetic", "kind_of_order_is_decided_in_this_method": false}, "notes_on_the_results": {"notes": ["The parameters are for atoms at rest. Velocities are for the γ ray of 73 keV. The splitting has the sign of eQVzz, for the ground level's tabulated quadrupole moment Q of +751 mb (Stone, IAEA, INDC(NDS)-0833, 2021).", "At Ir the calculation gives a contact hyperfine field of −36.1 T, counted as positive along the crystal's net spin moment.", "By Löwdin's projections in the DFT code, Ir's d orbitals hold 7.14 electrons, and dxy + dx²−y² − (dxz + dyz)/2 − dz² is −0.66, with z along the axis of Vzz. These counts move charge from anions to cations, so they compare only between sites with like neighbours, and to about 0.03 electron. A positive imbalance makes Vzz more positive, but uneven p orbitals, which aren't counted, often outweigh it.", "The isomer shift is against Ir metal, from the density at the nucleus by a straight line that is fitted to the measured shifts of 7 sites. So few sites make the known error itself unsure, and five of them are complex ions, which we calculated in salts of our own choice.", "The remaining notes are on the crystal's structure and ground state.", "The magnetic order is undecided, since the lowest states are too close to rank with confidence.", "The gap depends on the order: in r²SCAN+rVV10 and on the same k-points, another state, with opposed spins and no net moment, has a gap that is 0.12 eV wider.", "We don't give the band gap with spin–orbit coupling, which is in doubt."]}, "run_times": {"this_property": ["r²SCAN+rVV10 single point with electric field gradients (9 atoms, 192 k-points, spin-polarised): 39 s on 4 vCPUs (Intel Xeon).", "r²SCAN+rVV10 single point (9 atoms, 192 k-points, spin-polarised): 40 s on 16 vCPUs (Intel Xeon).", "Together these used 13 vCPU-minutes."]}}